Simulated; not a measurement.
{"formula": "La3PdGa5O14", "space_group": "P321", "property": "relaxed structure and formation energy", "method": {"name": "r²SCAN", "program": "dft", "known_error": "On oxides and halides in our tests, it missed measured formation enthalpies by 0.07 eV per atom and volumes by 1% on average. Its competing phases and elements may have used any of our builds. Put on one zero, their energies agreed within 0.13 meV per atom in nine of ten, but about one magnetic run in fifty ended in another state."}, "notes": ["A learned potential took the relaxation's first steps, and DFT finished it. No distortion of lower symmetry was looked for, except any that an order of spins or orbitals brings, so the crystal may be unstable against one.", "The hull is built from a list of measured and predicted phases of these elements, in the same method. Most of those were relaxed by a learned potential and then loosely by DFT, which in a few left the potential's cell as it was.", "In our tests the cohesive energies of 22 transition metals missed by 0.4 eV per atom on average, and a compound carries its elements' errors in proportion.", "A label such as Ga1 counts that element's sites, in the structure's order.", "Our list of phases has no other structure of this formula, so none was compared.", "In our tests on compounds of Rh, Ir, Pd, Pt or Au with oxygen or a halogen, the gap in r²SCAN was typically 30 to 50% narrower than HSE06's, which may itself be too wide."], "structure": {"cell": {"a": 8.23, "c": 5.162}, "sites": [["La", "3e", 0.4221, 0, 0], ["Pd", "1a", 0, 0, 0], ["Ga", "2d", "1/3", "2/3", 0.4696], ["Ga", "3f", 0.7586, 0, 0.5], ["O", "2d", "1/3", "2/3", 0.8193], ["O", "6g", 0.0814, 0.2206, 0.7615], ["O", "6g", 0.1475, 0.6905, 0.305]], "relaxed_in": "r²SCAN", "before_relaxation": {"source": "a guess, made by putting other elements into another crystal's structure, and relaxing or resizing it with learned potentials", "space_group": "P321", "cell": {"a": 8.232, "c": 5.152}, "sites": [["La", "3e", 0.423, 0, 0], ["Pd", "1a", 0, 0, 0], ["Ga", "2d", "1/3", "2/3", 0.4694], ["Ga", "3f", 0.759, 0, 0.5], ["O", "2d", "1/3", "2/3", 0.8195], ["O", "6g", 0.0818, 0.2202, 0.7625], ["O", "6g", 0.1492, 0.6935, 0.3038]]}}, "values": {"formation_energy_eV_per_atom": -2.462, "energy_above_hull_meV_per_atom": 0, "cohesive_energy_eV_per_atom": 5.5, "band_gap_eV": 2.27, "gap_is_direct": false, "least_direct_gap_eV": 2.38, "density_g_per_cm3": 6.01, "volume_Å3_per_atom": 13.17, "magnetic_order": "none", "dimensions_of_bonding": 3, "is_polar": false, "nearest_neighbours_Å": {"Ga–O": 1.81, "Pd–O": 2.01, "La–O": 2.41}, "neighbours": {"La": "8 O at 2.41 to 2.88 Å", "Pd": "6 O at 2.01 Å [PdO₆ octahedron, angles 85 to 104°]", "Ga1 and Ga2": "4 O at 1.81 to 1.87 Å [GaO₄, with angles of 99 to 132°]", "O1": "1 Ga at 1.81 Å and 3 La at 2.63 Å", "O2": "1 Ga at 1.83 Å, 1 Pd at 2.01 Å (Ga–O–Pd 116°) and 1 La at 2.41 Å", "O3": "2 Ga at 1.84 and 1.87 Å (119° apart) and 2 La at 2.48 and 2.88 Å"}, "shortest_distances_of_other_pairs_Å": {"Ga–Ga": 3.19, "Pd–Ga": 3.26, "La–Ga": 3.45, "La–Pd": 3.47}, "lowest_mixture_of_other_formulas": [{"formula": "La3Ga5O12", "space_group": "Ia-3d", "share_of_atoms": 0.58, "formation_energy_eV_per_atom": -2.747, "structure_is_from": "the Materials Project"}, {"formula": "La2Pd2O7", "space_group": "Fd-3m", "share_of_atoms": 0.239, "formation_energy_eV_per_atom": -2.019, "structure_is_from": "Alexandria"}, {"formula": "Ga2O3", "space_group": "C2/m", "share_of_atoms": 0.181, "formation_energy_eV_per_atom": -2.087, "structure_is_from": "the Materials Project"}], "energy_above_that_mixture_meV_per_atom": -9}, "notes_on_the_results": {"notes": ["Through its 8 O, La shares edges with 4 La, 1 Pd and 2 Ga, and corners with 8 Ga. Through its 6 O, Pd shares edges with 3 La, and corners with 6 Ga. Through its 4 O, Ga1 shares edges with 3 La, and corners with 3 La and 3 Ga (Ga–O–Ga 119°). Through its 4 O, Ga2 shares corners with 6 La, 2 Pd and 2 Ga (Ga–O–Ga 119°).", "The formation energy is relative to double hcp La, fcc Pd (ferromagnetic in r²SCAN, unlike the real metal; the moments lower that metal by about 10 meV per Pd atom), α-Ga and O₂ molecules.", "The relaxed crystal is itself among the listed phases, one built by analogy with a form of La₃Ga₅SnO₁₄.", "No moments survive from a start with parallel spins.", "The band gap is indirect, from Γ to a point near k = (0.29, 0.35, 0.28). The least direct gap lies at a point near k = (0.35, 0.29, 0.41). Here k is in the reciprocal axes of the conventional cell."]}, "run_times": {"relaxation_and_ground_state": ["The learned potential PET-MAD, first guess at the structure, which DFT may not use (23 atoms): 9 s on 4 vCPUs (Intel Xeon).", "r²SCAN single point, 2 runs (23 atoms): 28 s (36 k-points, spin-polarised) and 29 s (175 k-points) on 4 vCPUs (AMD EPYC).", "r²SCAN relaxation (23 atoms, 36 k-points, 5 steps): 29 s on 4 vCPUs (AMD EPYC).", "r²SCAN single point with band energies, 3 runs (23 atoms, 36 k-points): from 13 s (bands at 42 k-points) to 25 s (bands at 58 k-points) on 16 vCPUs (AMD EPYC), summing to 57 s.", "Together these used 22 vCPU-minutes."]}}